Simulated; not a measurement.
{"formula": "Li2PaSnCl8", "space_group": "P-1", "property": "electric field gradients and quadrupole couplings", "method": {"name": "r²SCAN+rVV10", "program": "dft", "known_error": "In our tests on 74 crystals, none a known magnet or with a U, 83 quadrupole couplings lay typically 10% from the measured ones, but small ones can be far off, and in four salts with nearly degenerate d orbitals Fe's Mössbauer splittings were mostly 1.6 to 3 times too large."}, "notes": ["The gradients are for atoms at rest. Vzz is the tensor's principal value of largest size. A coupling is the size of eQVzz/h, for the isotope's tabulated quadrupole moment Q (Stone, IAEA, INDC(NDS)-0833, 2021). A site's number counts its element's sites in the structure's order.", "Spin–orbit coupling is left out, which can move the gradients at and beside Pa and Sn. In our tests it moved some heavy elements' by next to nothing, and Bi's in Bi₂Se₃ by over half.", "The gradients are those of the magnetic state, whose order, uneven filling of the orbitals or slight distortion can give a site a gradient or an asymmetry that the structure's symmetry forbids. Where it makes a site's atoms differ, the largest is given. An NQR line leaves out the hyperfine field of that order, which would split it.", "The remaining notes are on the crystal's structure and ground state.", "Few compounds of Pa have been made, so a missing competing phase is likelier than usual.", "A partly filled 5f shell has several states in r²SCAN, and a calculation can end in one that is up to 0.1 eV per atom above the lowest, with another gap and another ranking of the magnetic orders.", "r²SCAN puts the filled 5f levels of protactinium too high and the empty ones too low, so the real gap may be much wider than r²SCAN's, as it was by 1.5 to 2 eV in our tests of three dioxides.", "With spin–orbit coupling a gap in r²SCAN+rVV10 is usually too narrow, so it needn't be nearer the real one than the gap without.", "r²SCAN+rVV10 can choose the wrong magnetic order, or give one to a crystal that really has none."], "caution": "Some of these results are doubtful; see the notes after them.", "values": {"sites": {"Li": {"Vzz_1e21_V_per_m2": 0.085, "asymmetry": 0.39, "isotope": "7Li", "quadrupole_coupling_size_MHz": 0.083, "highest_NQR_line_MHz": 0.042}, "Pa": {"Vzz_1e21_V_per_m2": null}, "Sn": {"Vzz_1e21_V_per_m2": -9.43, "asymmetry": 0.72}, "Cl1": {"Vzz_1e21_V_per_m2": -5.5, "asymmetry": 0.91, "Vzz_axis": "at 87° to its shortest bond (to Pa)", "isotope": "35Cl", "quadrupole_coupling_size_MHz": 10.9, "highest_NQR_line_MHz": 6.14}, "Cl2": {"Vzz_1e21_V_per_m2": -4.96, "asymmetry": 0.33, "Vzz_axis": "at 58° to its shortest bond (to Li)", "isotope": "35Cl", "quadrupole_coupling_size_MHz": 9.8, "highest_NQR_line_MHz": 4.99}, "Cl3": {"Vzz_1e21_V_per_m2": 3.42, "asymmetry": 0.88, "Vzz_axis": "at 41° to its shortest bond (to Li)", "isotope": "35Cl", "quadrupole_coupling_size_MHz": 6.76, "highest_NQR_line_MHz": 3.79}, "Cl4": {"Vzz_1e21_V_per_m2": 5.61, "asymmetry": 0.28, "Vzz_axis": "at 56° to its shortest bond (to Li)", "isotope": "35Cl", "quadrupole_coupling_size_MHz": 11.1, "highest_NQR_line_MHz": 5.61}}}, "structure": {"cell": {"a": 6.326, "b": 6.507, "c": 8.474, "alpha": 72.08, "beta": 90.1, "gamma": 78.72}, "sites": [["Li", "2i", 0.4561, 0.3586, 0.6737], ["Pa", "1a", 0, 0, 0], ["Sn", "1b", 0, 0, 0.5], ["Cl", "2i", 0.1142, 0.2347, 0.1786], ["Cl", "2i", 0.1017, 0.2594, 0.7047], ["Cl", "2i", 0.3873, 0.7487, 0.053], ["Cl", "2i", 0.4107, 0.7393, 0.5557]], "relaxed_in": "r²SCAN+rVV10", "starting_structure": "a calculated one from the Alexandria database"}, "ground_state": {"method": "r²SCAN+rVV10", "program": "dft", "energy_above_hull_meV_per_atom": 58, "magnetic_order": "ferromagnetic", "kind_of_order_is_decided_in_this_method": false}, "notes_on_the_results": {"notes": ["In 10²¹ V/m², Vzz comes out as +23.8 (asymmetry 0.24) at Pa. That isn't given as a value, since the f shell may be partly filled, and this calculation can't be relied on for which of its orbitals are filled.", "By Löwdin's projections, Cl1's p orbital along the axis of Vzz holds 1.85 electrons, and the two across it 1.74 each on average; Cl2's p orbital along the axis of Vzz holds 1.88 electrons, and the two across it 1.77 each on average; Cl4's p orbital along the axis of Vzz holds 1.79 electrons, and the two across it 1.93 each on average. These counts move charge from anions to cations, so they compare only between sites with like neighbours, and to about 0.03 electron. In our tests an imbalance of under 0.2 electron followed the gradient poorly.", "Where the asymmetry is near 1, Vzz's sign and axis say little.", "The remaining notes are on the crystal's structure and ground state.", "The ground state's moments on protactinium are the spins alone, without the orbital moments that spin–orbit coupling brings. The real moments on protactinium, and their order, may be quite different, or they may vanish.", "The magnetic order is undecided, since the lowest states are too close to rank with confidence."]}, "run_times": {"this_property": ["r²SCAN+rVV10 single point with electric field gradients (12 atoms, 120 k-points, spin-polarised): 65 s on 16 vCPUs (Intel Xeon).", "r²SCAN+rVV10 single point (12 atoms, 120 k-points, spin-polarised): 65 s on 16 vCPUs (Intel Xeon).", "Together these used 35 vCPU-minutes."]}}